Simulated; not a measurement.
{"formula": "Tl3PaF7", "space_group": "Cm", "property": "relaxed structure and formation energy", "method": {"name": "r²SCAN", "program": "dft", "known_error": "On compounds of Pa to Cm in our tests, with or without rVV10, it missed over 50 measured formation enthalpies by 0.07 to 0.08 eV per atom and 147 volumes by 2.2% on average. Its competing phases and elements may have used any of our builds. Put on one zero, their energies agreed within 0.13 meV per atom in nine of ten, but about one magnetic run in fifty ended in another state."}, "notes": ["The values with spin–orbit coupling rest on a further run, with no atom moved and the spins started along c. All the others leave it out. With Pa to Cm we haven't tested the coupling's effect on the formation energy against measurement, and it can differ much between functionals and between programs.", "The hull is built from a list of measured and predicted phases of these elements, in the same method. Most of those were relaxed by a learned potential and then loosely by DFT, which in a few left the potential's cell as it was.", "In our tests the cohesive energies of Th to Cm missed by up to 1 eV per atom.", "Without spin–orbit coupling, which lowers free atoms of Tl, Pb, Bi and Po, the cohesive energy is too high.", "A label such as Tl1 counts that element's sites, in the structure's order.", "The formation energy is relative to hcp Tl, tetragonal Pa and F₂ molecules.", "Our list of phases has no other structure of this formula, so none was compared.", "Few compounds of Pa have been made, so a missing competing phase is likelier than usual.", "A partly filled 5f shell has several states in r²SCAN, and a calculation can end in one that is up to 0.1 eV per atom above the lowest, with another gap and another ranking of the magnetic orders.", "The moments on protactinium are the spins alone, without the orbital moment, which opposes the spin and is usually as large or larger. The real moments on protactinium, and their order, may be quite different, or they may vanish.", "Protactinium has no stable isotope, so this crystal is radioactive.", "Its two gaps alone don't show whether spin–orbit coupling has inverted the bands.", "With spin–orbit coupling a gap in r²SCAN is usually too narrow, unless the bands are inverted, so it needn't be nearer the real one than the gap without.", "r²SCAN can choose the wrong magnetic order, or give one to a crystal that really has none."], "caution": "Some of these results are doubtful; see the notes after them.", "structure": {"cell": {"a": 8.48, "b": 8.496, "c": 7.074, "beta": 117.68}, "sites": [["Tl", "2a", 0, 0, 0], ["Tl", "4b", 0.0148, 0.245, 0.479], ["Pa", "2a", 0.4656, 0, 0.9449], ["F", "2a", 0.1516, 0, 0.7649], ["F", "2a", 0.3749, 0, 0.1957], ["F", "2a", 0.6059, 0, 0.7419], ["F", "4b", 0.1543, 0.3252, 0.1626], ["F", "4b", 0.3736, 0.2292, 0.7525]], "relaxed_in": "r²SCAN", "before_relaxation": {"source": "a calculated one from the Alexandria database", "space_group": "Cm", "cell": {"a": 8.923, "b": 8.72, "c": 7.347, "beta": 121.37}, "sites": [["Tl", "2a", 0, 0, 0], ["Tl", "4b", 0.0005, 0.253, 0.4975], ["Pa", "2a", 0.4561, 0, 0.9617], ["F", "2a", 0.1438, 0, 0.7628], ["F", "2a", 0.3646, 0, 0.1957], ["F", "2a", 0.6104, 0, 0.7993], ["F", "4b", 0.1371, 0.3274, 0.1924], ["F", "4b", 0.3654, 0.2208, 0.7643]]}}, "values": {"formation_energy_eV_per_atom": -2.942, "energy_above_hull_meV_per_atom": 46, "cohesive_energy_eV_per_atom": 4.65, "band_gap_eV": 0.64, "gap_is_direct": false, "least_direct_gap_eV": 0.65, "density_g_per_cm3": 7.19, "volume_Å3_per_atom": 20.52, "magnetic_order": "ferromagnetic", "kind_of_order_is_decided_in_this_method": false, "net_moment_μB_per_formula_unit": 1.0, "formation_energy_with_spin_orbit_eV_per_atom": -2.889, "band_gap_with_spin_orbit_eV": 0.37, "dimensions_of_bonding": 3, "is_polar": true, "nearest_neighbours_Å": {"Pa–F": 2.2, "Tl–F": 2.53}, "neighbours": {"Tl1": "7 F at 2.53 to 3.04 Å", "Tl2": "7 F at 2.72 to 3.05 Å", "Pa": "7 F at 2.20 to 2.36 Å", "F1, F2, F3 and F5": "1 Pa at 2.24 to 2.36 Å and 3 Tl at 2.53 to 2.97 Å", "F4": "1 Pa at 2.20 Å and 3 Tl (1 at 2.89, 1 at 3.04 and 1 at 3.05 Å)"}, "shortest_distances_of_other_pairs_Å": {"Tl–Tl": 3.93}, "lowest_mixture_of_other_formulas": [{"formula": "Tl2PaF7", "space_group": "C2/c", "share_of_atoms": 0.909, "formation_energy_eV_per_atom": -3.287, "structure_is_from": "Alexandria"}, {"formula": "Tl", "share_of_atoms": 0.091}], "energy_above_that_mixture_meV_per_atom": 46}, "notes_on_the_results": {"notes": ["DFT reaches this structure both by itself and after a learned potential has taken the relaxation's first steps. No distortion of lower symmetry was looked for, except any that an order of spins or orbitals brings, so the crystal may be unstable against one.", "The lowest orders that were compared lie within 1 meV per magnetic atom of each other, so in this method the crystal would order only below about 10 K, if at all, unless other pairs of spins couple more strongly.", "Through its 7 F, each Tl shares edges with 6 Tl and 3 Pa, and corners with 2 Tl and 1 Pa. Through its 7 F, Pa shares edges with 9 Tl, and corners with 3 Tl.", "The magnetic order is undecided, since the lowest states are too close to rank with confidence.", "The band gap is indirect, from the zone-boundary point k = (0, 0, 0.5) to a point near k = (0.97, 0, −0.31). Both edges of the gap belong to the majority spin. The least direct gap within one spin lies at a point near k = (0.97, 0, −0.31). r²SCAN puts the filled 5f levels of protactinium too high and the empty ones too low, so the real gap may be much wider than r²SCAN's, as it was by 1.5 to 2 eV in our tests of three dioxides. Here k is in the reciprocal axes of the conventional cell."]}, "run_times": {"relaxation_and_ground_state": ["The learned potential PET-MAD, first guess at the structure, which DFT may not use (11 atoms): 21 s on 4 vCPUs (AMD EPYC).", "r²SCAN single point, 8 runs (11 atoms): from 17 s (100 k-points, light settings) to 31 s (96 k-points, spin-polarised, light settings) on 4 vCPUs (Intel Xeon), summing to 3.5 min.", "r²SCAN single point, 7 runs (spin-polarised): from 21 s (22 atoms, 48 k-points, light settings) to 48 s (11 atoms, 256 k-points) on 16 vCPUs (Intel Xeon), summing to 3.5 min.", "r²SCAN relaxation, 6 runs (spin-polarised): from 11 s (11 atoms, 45 k-points, 2 steps) to 46 s (11 atoms, 6×6×6 k-mesh, 2 steps) on 16 vCPUs (Intel Xeon), summing to 3.2 min.", "r²SCAN single point with band energies, 3 runs (11 atoms, 6×6×6 k-mesh, spin-polarised): from 25 s (bands at 15 k-points) to 45 s (bands at 173 k-points) on 16 vCPUs (Intel Xeon), summing to 1.8 min.", "r²SCAN single point with band energies (11 atoms, 48 k-points, bands at 18 k-points, spin-polarised): 29 s on 4 vCPUs (Intel Xeon).", "r²SCAN+SOC single point with band energies, 2 runs (11 atoms, 48 k-points): 40 s (bands at 18 k-points) and 57 s (with a search for the band edges over many further k-points) on 16 vCPUs (Intel Xeon).", "Together these used 3.0 vCPU-hours."]}}